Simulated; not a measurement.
{"material": "amorphous As₂₇Te₇₃", "family": "selector and phase-change alloys", "design": {"base": "Te", "second": "As", "second_percent": 27, "third": null, "third_percent": 0, "fourth": null, "fourth_percent": 0}, "nominal_atomic_percent": {"As": 27.0, "Te": 73.0}, "method": "One cell of this glass, which learned potentials quenched from the melt and DFT then relaxed. One cell's values scatter about the glass's. The melts were cooled under a load, which was chosen to bring six trial glasses near their measured densities. So fast a quench leaves more disorder than a real glass has, and the composition may really crystallise or unmix. VASP then calculated the cells in r²SCAN+rVV10 at one k-point, without spin. A cell counts as relaxed if no force is over 0.15 eV/Å. A learned potential proposes how the ions follow a strain or a field, and directions in which it slides are pinned. That can leave one cell's modulus a fifth too high. The moduli are Voigt's averages, an upper bound. Neighbours are counted within 0.4 Å of the sum of their covalent radii but not across four-membered rings, and their means are over the atoms. The mean bond length averages each kind of bond's median. The formation energy is from the elements' crystals and molecules, whose runs had their own cutoff and k-meshes, with no correction. The electrons' responses are plain r²SCAN's. The spectrum is of independent electrons on a finer mesh, with the empty bands raised by HSE06's shift. Tauc's line is fitted where α is 100,000 to 400,000 per cm. The index is at 1550 nm, from that spectrum alone. The index leaves out the defects' absorption, below the Tauc gap or under 0.25 eV in r²SCAN. A nearly gapless cell's index can be a fifth from the others'.", "check_against_measurements": {"summary": "Against measurements on chalcogenide films and glasses, this method's mean error, and its root-mean-square error in a change, were: density 3% low and 4% (32 cases, and 1 with no value); Young's modulus 14% low and 20% (32 cases); index 7% high and 11% (18 cases); dielectric constant κ 4% high and 24% (8 cases, and 2 with no value); Tauc gap 22% low and 29% (27 cases). Over amorphous materials of all sorts, they were 1% high and 2% for 50 bond lengths, and 1% high and 13% for 53 coordination numbers. Between like materials the Tauc gap did no better than predicting no change. There were too few cases to judge dielectric constant κ. No formation energy or thermal conductivity was compared.", "properties": {"density": {"bar": "met", "least_change_taken_as_resolved": "10%"}, "Young's modulus": {"bar": "missed, with an error in a change of 20%, against a bar of 13% and 44% for predicting no change", "least_change_taken_as_resolved": "22%"}, "refractive index": {"bar": "missed, with an error in a change of 11%, against a bar of 3.5% and 22% for predicting no change", "least_change_taken_as_resolved": "13%"}, "mean bond length": {"bar": "missed, with an error in a change of 2.7% among films, against a bar of 2% and 22% for predicting no change", "least_change_taken_as_resolved": "4%"}, "mean coordination number": {"bar": "missed, with an error in a change of 13% (15% among films), against a bar of 10% and 69% for predicting no change", "least_change_taken_as_resolved": "17%"}}, "failed": {"Tauc gap, between like materials": "an error in a change of 29%, against a bar of 9% and 24% for predicting no change"}}, "atoms_in_the_cell": {"As": 26, "Te": 71}, "density_g_per_cm3": 5.379, "youngs_modulus_gpa": 17.472, "mean_coordination": 2.351, "mean_bond_length_angstrom": 2.71, "formation_energy_ev_per_atom": 0.119, "bulk_modulus_gpa": 13.378, "shear_modulus_gpa": 6.813, "failures": [], "structure_from_the_learned_potential": {"cubic_cell_side_angstrom": 14.698, "positions_angstrom": {"As": [[9.058, 11.101, 3.698], [9.114, 11.637, 6.096], [13.755, 9.988, 3.211], [1.098, 0.976, 9.888], [3.141, 2.34, 9.56], [2.805, 9.332, 12.704], [10.427, 14.382, 13.801], [4.258, 8.52, 5.349], [9.592, 12.347, 0.321], [12.935, 5.673, 7.383], [3.846, 1.35, 4.626], [9.286, 4.187, 7.858], [4.884, 9.906, 8.658], [8.077, 7.293, 3.807], [1.305, 10.006, 0.751], [10.186, 13.148, 11.662], [14.273, 11.678, 1.452], [7.277, 9.759, 13.245], [11.267, 10.544, 6.604], [2.567, 3.573, 1.581], [13.645, 14.257, 13.473], [5.553, 10.406, 6.318], [4.158, 13.607, 4.954], [4.978, 2.972, 1.77], [1.125, 8.642, 2.814], [5.637, 8.0, 13.752]], "Te": [[2.23, 13.631, 11.202], [4.754, 14.29, 0.864], [12.68, 1.079, 3.495], [14.291, 3.695, 11.934], [12.261, 8.55, 1.622], [9.735, 0.296, 6.068], [10.748, 2.167, 1.944], [10.653, 10.608, 13.383], [5.965, 5.415, 4.683], [1.032, 13.283, 2.923], [2.757, 8.149, 7.519], [0.912, 14.477, 7.539], [0.468, 4.679, 8.592], [6.785, 2.748, 10.209], [5.571, 4.483, 11.997], [14.305, 4.202, 0.028], [7.124, 11.513, 9.509], [0.641, 7.182, 10.061], [4.82, 1.952, 14.016], [10.318, 0.879, 10.398], [2.795, 4.044, 11.57], [7.365, 0.024, 1.718], [6.304, 6.239, 7.357], [8.963, 5.579, 10.097], [8.117, 7.241, 13.509], [3.792, 10.891, 1.217], [14.112, 7.462, 5.827], [11.605, 4.822, 0.328], [2.186, 4.624, 4.012], [12.924, 12.306, 5.603], [12.354, 14.591, 7.083], [13.006, 3.609, 5.751], [7.393, 3.006, 4.922], [1.457, 0.438, 13.444], [2.868, 5.846, 0.296], [4.909, 0.706, 10.688], [5.581, 5.446, 1.244], [3.601, 5.529, 7.811], [7.364, 13.342, 11.963], [1.226, 10.108, 10.796], [10.46, 4.445, 4.068], [3.045, 11.812, 8.4], [11.746, 6.93, 13.096], [10.447, 8.699, 9.689], [11.661, 3.031, 8.365], [1.529, 1.917, 5.751], [11.715, 5.044, 10.95], [8.141, 0.987, 13.656], [12.255, 1.706, 12.858], [14.207, 5.18, 3.49], [4.717, 13.889, 7.521], [4.14, 11.55, 13.215], [11.053, 11.345, 9.09], [6.712, 13.645, 4.445], [10.418, 8.808, 3.814], [8.345, 0.174, 8.51], [13.153, 13.163, 11.127], [5.319, 2.248, 6.607], [7.658, 8.895, 10.205], [4.476, 7.786, 11.383], [10.886, 12.632, 2.603], [14.327, 8.09, 14.051], [13.679, 8.697, 8.361], [7.305, 10.693, 1.053], [7.89, 9.243, 6.371], [0.188, 0.955, 1.768], [6.136, 8.605, 2.546], [13.483, 10.605, 12.488], [2.543, 10.273, 4.322], [8.714, 5.445, 1.932], [10.043, 6.224, 6.356]]}}, "structure_relaxed_by_dft": {"cubic_cell_side_angstrom": 15.034, "positions_angstrom": {"As": [[9.354, 11.337, 3.683], [9.465, 11.935, 6.109], [14.109, 10.327, 3.343], [1.186, 1.398, 10.307], [3.36, 2.491, 9.734], [2.886, 9.361, 13.285], [10.598, 14.436, 13.886], [4.432, 8.946, 5.531], [9.775, 12.508, 0.188], [13.495, 5.889, 7.691], [3.674, 1.52, 4.904], [9.708, 3.991, 8.024], [5.146, 10.215, 8.848], [7.885, 7.351, 3.885], [1.414, 10.348, 0.902], [10.244, 13.141, 11.774], [14.71, 12.044, 1.612], [6.642, 10.471, 13.691], [11.624, 10.837, 6.544], [2.355, 4.204, 1.553], [13.659, 14.486, 13.85], [5.822, 10.828, 6.513], [4.241, 14.133, 5.129], [4.605, 3.134, 1.733], [1.203, 9.02, 2.993], [5.984, 8.078, 13.763]], "Te": [[2.078, 14.213, 11.439], [4.981, 14.702, 0.739], [13.109, 1.294, 3.607], [14.823, 3.436, 12.974], [12.47, 8.853, 1.898], [9.935, 0.792, 6.24], [11.162, 1.286, 1.705], [10.846, 10.663, 13.715], [6.085, 5.495, 4.56], [1.07, 13.582, 3.204], [2.888, 8.539, 7.688], [0.806, 0.036, 8.049], [0.637, 4.975, 8.881], [6.963, 2.665, 10.198], [5.946, 4.934, 11.58], [14.279, 3.991, 0.66], [7.377, 11.545, 9.916], [0.873, 7.433, 10.419], [4.493, 2.013, 14.389], [10.466, 0.447, 10.359], [3.249, 4.28, 11.689], [7.622, 0.092, 1.467], [6.408, 6.349, 7.253], [9.487, 5.571, 10.182], [8.446, 7.91, 12.881], [3.742, 11.273, 1.599], [14.466, 7.613, 5.914], [11.531, 3.925, 0.629], [2.215, 5.027, 4.074], [13.068, 12.786, 5.523], [12.416, 14.97, 7.169], [13.321, 3.876, 5.998], [7.041, 2.279, 4.583], [1.251, 14.772, 14.001], [3.166, 6.329, 0.228], [5.016, 0.806, 10.935], [5.744, 5.447, 1.099], [3.724, 5.879, 7.79], [7.43, 13.496, 12.167], [1.315, 10.371, 11.507], [10.806, 4.834, 4.027], [3.27, 12.087, 8.784], [11.944, 6.716, 13.703], [11.522, 8.893, 9.715], [12.174, 3.146, 8.64], [1.343, 1.919, 6.13], [12.142, 5.148, 11.273], [8.343, 0.808, 13.767], [12.758, 1.714, 12.708], [14.511, 5.644, 3.848], [4.722, 14.199, 7.744], [4.202, 11.644, 13.783], [11.491, 11.569, 9.082], [6.825, 14.437, 4.559], [10.607, 9.008, 3.945], [8.436, 0.001, 8.517], [13.317, 13.257, 11.576], [5.307, 2.484, 6.709], [8.264, 8.839, 10.222], [4.585, 8.26, 11.561], [11.162, 12.799, 2.464], [14.35, 7.925, 14.272], [14.264, 8.988, 8.802], [7.435, 10.726, 1.17], [8.167, 9.656, 6.623], [0.314, 0.947, 1.997], [6.019, 8.76, 2.625], [13.678, 10.665, 13.003], [2.639, 10.658, 4.544], [8.946, 5.836, 2.015], [10.14, 6.059, 6.438]]}}, "run_times": ["melt and quench on a learned NEP in LAMMPS, and an anneal on PET-MAD-S 1.6, 6 runs (97 to 103 atoms): 873 to 1,333 s each on 4 vCPUs (AMD EPYC).", "r²SCAN+rVV10 relaxation in VASP, 6 runs (97 to 103 atoms): 1,470 to 2,940 s each on 16 vCPUs (AMD EPYC, Intel Xeon).", "r²SCAN response to a field in VASP, with no result, 3 runs: 91 to 8,336 s each on 16 vCPUs (AMD EPYC, Intel Xeon).", "r²SCAN+rVV10 elastic constants in VASP, 6 runs (97 to 103 atoms): 1,064 to 1,875 s each on 16 vCPUs (AMD EPYC, Intel Xeon).", "HSE06 levels in VASP, 4 runs (97 to 103 atoms): 180 to 305 s each on 16 vCPUs (AMD EPYC, Intel Xeon).", "r²SCAN optical spectrum in VASP, 4 runs (97 to 103 atoms): 568 to 872 s each on 16 vCPUs (AMD EPYC).", "r²SCAN response to a field in VASP (103 atoms): 4,642 s on 16 vCPUs (Intel Xeon).", "r²SCAN+rVV10 force constants in VASP (103 atoms): 610 s on 16 vCPUs (AMD EPYC)."]}